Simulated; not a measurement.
{"formula": "NaYP2S6", "space_group": "P-1", "property": "band gap's change with temperature", "method": {"name": "the non-adiabatic theory of Allen, Heine and Cardona, with r²SCAN's electrons and harmonic phonons from displaced atoms in a supercell, and a learned potential's thermal expansion", "program": "VASP 6.6.1, with our DFT code for the Born charges, the electronic permittivity and the expansion's effect on the gap; UPET 0.3.1 for the learned potentials; phonopy 4.13.0 to test the phonons; and our own scripts for the force constants, the longest polar waves, Fröhlich's estimate and the expansion", "known_error": "In our tests on tetrahedral group IV, III–V and II–VI semiconductors, 12 slopes near 300 K were typically 12% off measurement, mostly too gentle, and 15 zero-point shifts 40% off (most against the values in Miglio et al., arXiv:2011.12765), mostly too large in size, but other crystals may err far more: in LiH the method missed nearly all of the gap's measured fall from 0 to 300 K."}, "notes": ["Each shift, and each change of the cell, is from the static crystal, whose atoms are at rest. A band edge's shift is positive upward in energy. The edges' wave vectors are the ground state's, and a real or warm crystal may order its valleys otherwise. Excitons, spin–orbit coupling and the phonons' anharmonicity are left out.", "The thermal expansion is by the quasi-harmonic approximation to first order, in the learned potential PET-OMAD, on a structure that the potential relaxed and DFT didn't. Its strains are put on the cell that is given, and DFT gives their effect on the gap.", "Such potentials' expansions are typically 10 to 20% off measurement, and sometimes far more, and they often err on which axis expands more.", "The phonons were calculated in one supercell, of 80 atoms and with one wave vector for its electrons, and interpolated to a mesh of 12×10×8, with a correction for longer polar waves.", "A broadening of the levels by 20 meV leaves the polar phonons' part of the slope unsure by about 20%, and usually too steep.", "Fröhlich's binding, αħω, is what the field of the polar phonons alone would give a carrier at its band edge, and is only for comparison. Its mass is the square of the mean of √m over directions and over the edge's bands, a polar phonon's energy from the edge.", "A band edge's k is in the reciprocal vectors of the cell that is given.", "The gap at 300 K is the ground state's gap plus the shift, so it has that gap's error.", "The remaining notes are on the crystal's structure and ground state.", "The gap in r²SCAN is typically 20 to 30% too narrow, by our tests."], "caution": "Some of these results are doubtful; see the notes after them.", "values": {"slope_at_300_K_meV_per_K": -1.0, "zero_point_shift_meV": -250, "shift_at_300_K_meV": -446, "change_from_0_to_300_K_meV": -196, "band_gap_at_300_K_in_r²SCAN_eV": 2.47, "by_vibrations_at_a_fixed_lattice": {"slope_at_300_K_meV_per_K": -0.95, "zero_point_shift_meV": -245, "shift_at_300_K_meV": -433}, "by_thermal_expansion": {"slope_at_300_K_meV_per_K": -0.05, "zero_point_shift_meV": -5, "shift_at_300_K_meV": -12}, "valence_edge_at_a_fixed_lattice": {"at": "Γ", "slope_at_300_K_meV_per_K": 0.49, "zero_point_shift_meV": 124, "shift_at_300_K_meV": 225}, "conduction_edge_at_a_fixed_lattice": {"at": "the zone-boundary point k = (0.5, 0, 0.5)", "slope_at_300_K_meV_per_K": -0.46, "zero_point_shift_meV": -121, "shift_at_300_K_meV": -208}, "frohlich_coupling": {"hole": 3.4, "electron": 2.6}, "frohlich_binding_meV": {"hole": 87, "electron": 67}, "frohlich_mass_m_e": {"hole": 2.0, "electron": 1.2}, "mean_electronic_permittivity": 4.9, "mean_static_permittivity": 9.6, "mean_polar_phonon_meV": 26, "mean_phonon_meV": 31, "rms_displacement_along_one_axis_pm": {"Na": {"0 K": 8.9, "300 K": 20.9}, "P": {"0 K": 4.8, "300 K": 10.2}, "S": {"0 K": 5.7, "300 K": 12.1}, "Y": {"0 K": 4.4, "300 K": 10.9}}, "volume_change_in_a_learned_potential_percent": {"0 K": 0.77, "300 K": 2.43}, "axes_change_at_300_K_in_a_learned_potential_percent": {"a": 0.73, "b": 0.89, "c": 0.8}}, "structure": {"cell": {"a": 6.937, "b": 7.16, "c": 9.172, "alpha": 87.09, "beta": 87.99, "gamma": 87.8}, "sites": [["Na", "2i", 0.0307, 0.1019, 0.2228], ["Y", "2i", 0.4781, 0.619, 0.248], ["P", "2i", 0.148, 0.5391, 0.5282], ["P", "2i", 0.4343, 0.8925, 0.9355], ["S", "2i", 0.1479, 0.5343, 0.7488], ["S", "2i", 0.1963, 0.7891, 0.4275], ["S", "2i", 0.2065, 0.8003, 0.0595], ["S", "2i", 0.3325, 0.3367, 0.4508], ["S", "2i", 0.3573, 0.317, 0.0617], ["S", "2i", 0.372, 0.0188, 0.7414]], "relaxed_in": "r²SCAN", "starting_structure": "a calculated one from the Open Quantum Materials Database"}, "ground_state": {"method": "r²SCAN", "program": "our DFT code", "energy_above_hull_meV_per_atom": 0, "band_gap_eV": 2.92, "magnetic_order": "none"}, "notes_on_the_results": {"notes": ["A second learned potential, PET-MAD, gives its own expansion, likewise of a structure that it relaxed, which moves the gap by −4 meV at 0 K and −7 meV at 300 K, with a slope of −0.033 meV/K.", "Halving that mesh moves the shifts at 0 and 300 K by 18 and 0 meV, and the slope by 0.08 meV/K.", "Another valley lies close to the valence edge, and may shift differently.", "Na moves so far that anharmonicity, which is left out, probably matters at 300 K.", "In a first supercell, of 40 atoms, a phonon branch came out imaginary or nearly so between the calculated wave vectors, so the run was repeated in one of 80 atoms, whose result this is.", "In the first supercell the gap's shifts at a fixed lattice, at 0 and 300 K, were −242 and −441 meV, with a slope of −0.978 meV/K, and may be far off.", "In VASP's runs for the vibrations, the gap between the wave vectors of the ground state's edges is 2.96 eV before any shift."]}, "run_times": {"this_property": ["Our DFT code, r²SCAN single point, 8 runs (20 atoms): from 5 s (36 k-points) to 15 s (96 k-points) on 16 vCPUs, summing to 74 s.", "Our DFT code, r²SCAN DFPT permittivity and Born charges with their ground state (20 atoms, 36 k-points, further k-points of its own for the field's response): 27 s on 16 vCPUs (AMD EPYC).", "The learned potential PET-OMAD, relaxation, and quasi-harmonic phonons in supercells (20-atom unit cell): 3.3 min on 16 vCPUs (AMD EPYC).", "Our DFT code, r²SCAN single point with band energies, 12 runs (20 atoms, 24 k-points): from 6 s (bands at 15 k-points) to 20 s (bands at 66 k-points) on 16 vCPUs, summing to 2.3 min.", "Our DFT code, r²SCAN single point with band energies (20 atoms, 24 k-points, bands at 1 k-point): 11 s on 4 vCPUs (AMD EPYC).", "The learned potential PET-MAD, relaxation, and quasi-harmonic phonons in supercells (20-atom unit cell): 3.9 min on 16 vCPUs (AMD EPYC)."]}}